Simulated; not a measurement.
{"material": "amorphous Si₇₇Y₂₃ oxide", "family": "silicate glasses and oxynitrides", "design": {"base": "Si", "second": "Y", "second_percent": 23, "third": null, "third_percent": 0, "fourth": null, "fourth_percent": 0, "nitrogen": 0}, "nominal_atomic_percent": {"O": 65.34, "Si": 26.69, "Y": 7.97}, "method": "The learned potential PET-MAD-S 1.6 cooled 6 melts of about 100 atoms (starting temperature 4000 to 4400 K) at 88 to 96 K/ps, with its pressure corrected to DFT's, to 45% of their starting temperature, and then to 300 K in a few ps. r²SCAN+rVV10 then relaxed each glass's atoms and volume at 0 K. Springs kept the hot anions from pairing. So fast a quench leaves more disorder than a real glass has, and the composition may really crystallise or unmix. VASP then calculated the cells in r²SCAN+rVV10 at one k-point, without spin. A cell counts as relaxed if no force is over 0.15 eV/Å. A learned potential proposes how the ions follow a strain or a field, and directions in which it slides are pinned. That can leave one cell's modulus a fifth too high. The moduli are Voigt's averages, an upper bound. Neighbours are counted within 1.32 times the cation's usual distance to its three nearest anions, and their means are over the cations. The mean bond length averages each kind of bond's median. The formation energy is from the elements' crystals and molecules, whose runs had their own cutoff and k-meshes, with no correction. The electrons' responses are plain r²SCAN's. The spectrum is of independent electrons on a finer mesh, with the empty bands raised by HSE06's shift. Tauc's line is fitted where α is 30,000 to 200,000 per cm, and no gap is given where it ends well below the cells' lowest transitions. The index is at 633 nm, from ε∞ in a finite field, with that spectrum's dispersion.", "check_against_measurements": {"summary": "Against measurements on dense films and bulk glasses of oxides and oxynitrides, this method's mean error, and its root-mean-square error in a change, were: density 1% low and 5% (45 cases); Young's modulus 18% low and 21% (29 cases); index 1% high and 3% (34 cases); dielectric constant κ 3% low and 37% (76 cases); Tauc gap 13% low and 23% (31 cases, and 1 with no value). Over amorphous materials of all sorts, they were 1% high and 2% for 50 bond lengths, and 1% high and 13% for 53 coordination numbers. No formation energy or thermal conductivity was compared.", "properties": {"density": {"bar": "met", "least_change_taken_as_resolved": "12%"}, "Young's modulus": {"bar": "missed, with an error in a change of 21% (23% among films), against a bar of 11% and 64% for predicting no change", "least_change_taken_as_resolved": "26%"}, "refractive index": {"bar": "missed, with an error in a change of 4.1% among films, against a bar of 3.5% and 19% for predicting no change", "least_change_taken_as_resolved": "7%"}, "dielectric constant κ": {"bar": "missed, with an error in a change of 37% (45% among films), against a bar of 15% and 90% for predicting no change", "least_change_taken_as_resolved": "45%"}, "Tauc gap": {"bar": "missed, with an error in a change of 23%, against a bar of 9% and 39% for predicting no change", "least_change_taken_as_resolved": "26%"}, "mean bond length": {"bar": "missed, with an error in a change of 2.7% among films, against a bar of 2% and 22% for predicting no change", "least_change_taken_as_resolved": "4%"}, "mean coordination number": {"bar": "missed, with an error in a change of 13% (15% among films), against a bar of 10% and 69% for predicting no change", "least_change_taken_as_resolved": "17%"}}}, "density_g_per_cm3": {"mean": 2.914, "standard_error": 0.038, "cells": 6}, "youngs_modulus_gpa": {"mean": 67.909, "standard_error": 3.14, "cells": 6}, "refractive_index": {"mean": 1.594, "standard_error": 0.006, "cells": 4}, "static_dielectric_constant": {"mean": 6.415, "standard_error": 0.107, "cells": 4}, "tauc_gap_ev": {"mean": 6.649, "standard_error": 0.032, "cells": 4}, "mean_coordination": {"mean": 4.498, "standard_error": 0.016, "cells": 6}, "mean_bond_length_angstrom": {"mean": 1.838, "standard_error": 0.004, "cells": 6}, "formation_energy_ev_per_atom": {"mean": -3.155, "standard_error": 0.007, "cells": 6}, "reuss_lower_bound_on_youngs_modulus_gpa": 56.026, "neighbours": {"O": {"Si": {"number": 1.64, "median_distance_angstrom": 1.622}, "Y": {"number": 0.746, "median_distance_angstrom": 2.312}}, "Si": {"O": {"number": 4.012, "median_distance_angstrom": 1.622}}, "Y": {"O": {"number": 6.125, "median_distance_angstrom": 2.312}}}, "spectrum": {"note": "Near and below the gap it includes the defect states that so fast a quench leaves.", "photon_energy_ev": [5.6, 6.1, 6.6, 7.1, 7.6, 8.1, 8.6, 9.1, 9.6], "epsilon_2": [0.0, 0.003, 0.024, 0.096, 0.307, 0.683, 1.154, 1.49, 1.717]}, "notes_on_the_results": {"remarks": ["HSE06's highest filled and lowest empty levels at Γ, which may be a defect's, lie 5.76, 6.18, 5.63, 6.18 eV apart in the cells. It puts the six levels on each side of the gap 1.19 eV further apart, on average, than r²SCAN does.", "Tauc's line is fitted to the cells' mean r²SCAN spectrum of independent electrons, raised by that much, where α is 30,000 to 200,000 cm⁻¹. α first reaches 10,000 cm⁻¹ at 6.85 eV and 100,000 cm⁻¹ at 7.90 eV.", "The cells' own indices are 1.582, 1.609, 1.592, 1.595, and those cells' mean density is 2.961 g/cm³."]}, "run_times": ["melt and quench on the learned potential PET-MAD-S 1.6 (with VASP's single points, to correct its pressure), 6 runs (98 to 101 atoms): 4,347 to 7,989 s each on 4 vCPUs (AMD EPYC, Intel Xeon).", "r²SCAN+rVV10 relaxation in VASP, 6 runs (98 to 101 atoms): 223 to 886 s each on 16 vCPUs (AMD EPYC, Intel Xeon).", "r²SCAN response to a field in VASP, 4 runs (101 atoms): 926 to 1,948 s each on 16 vCPUs (AMD EPYC, Intel Xeon).", "r²SCAN+rVV10 force constants in VASP, 4 runs (101 atoms): 650 to 3,383 s each on 16 vCPUs (AMD EPYC).", "r²SCAN+rVV10 elastic constants in VASP, 6 runs (98 to 101 atoms): 940 to 1,371 s each on 16 vCPUs (AMD EPYC).", "HSE06 levels in VASP, 4 runs (101 atoms): 181 to 242 s each on 16 vCPUs (AMD EPYC).", "r²SCAN optical spectrum in VASP, 4 runs (101 atoms): 385 to 689 s each on 16 vCPUs (AMD EPYC, Intel Xeon)."]}